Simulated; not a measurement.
{"formula": "Zr3Ru2In", "space_group": "P4/mmm", "property": "Bader charges", "method": {"name": "r²SCAN, with Bader's analysis of the density", "program": "our DFT code", "known_error": "In our tests on over 100 crystals, our DFT code's and VASP's mean charges of an element differed by 0.01 e in the median, and by about 0.3 e at most, in perchlorates, where our DFT code's match a calculation with all the electrons."}, "notes": ["Sites are numbered by element in the order of the structure's list, and are given only where an element's atoms differ by 0.05 e or more.", "A Bader charge is not an oxidation state: in a salt it's usually smaller, and in an alloy it also counts how the atoms share the space.", "Our own script averages the atoms' charges, and gives any maximum of the density on a bond between two like atoms of a non-metal or metalloid to those atoms.", "Electrons between the atoms, as in an electride, count as an atom's unless the density has a maximum there."], "structure": {"cell": {"a": 3.218, "c": 11.005}, "sites": [["Zr", "1a", 0, 0, 0], ["Zr", "2g", 0, 0, 0.2993], ["Ru", "2h", 0.5, 0.5, 0.149], ["In", "1d", 0.5, 0.5, 0.5]], "relaxed_in": "r²SCAN", "starting_structure": "a calculated one from the Alexandria database"}, "values": {"mean_charges_e": {"Zr": 1.35, "Ru": -1.59, "In": -0.86}, "charges_of_unlike_sites_e": {"Zr1": 1.54, "Zr2": 1.26}, "mean_basin_volumes_Å3": {"Zr": 14.7, "Ru": 21.8, "In": 26.2}}, "ground_state": {"method": "r²SCAN", "program": "our DFT code", "energy_above_hull_meV_per_atom": 56, "magnetic_order": "none"}, "run_times": {"this_property": ["Our DFT code, r²SCAN single point with Bader charges (6 atoms, 726 k-points): 18 s on 4 vCPUs (Intel Xeon)."]}}